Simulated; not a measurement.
{"formula": "Mg6InSn", "space_group": "P4/mmm", "property": "electric field gradients and quadrupole couplings", "method": {"name": "r²SCAN", "program": "dft", "known_error": "In our tests on 74 crystals, 83 quadrupole couplings of various elements lay typically 10% from the measured ones, and within 25% four times in five, though small ones can be far off."}, "notes": ["The gradients are for atoms at rest. Vzz is the tensor's principal value of largest size. A coupling is the size of eQVzz/h, for the isotope's tabulated quadrupole moment Q (Stone, IAEA, INDC(NDS)-0833, 2021). A site's number counts its element's sites in the structure's order.", "Spin–orbit coupling is left out, which can move the gradients at and beside In and Sn. In our tests it moved some heavy elements' by next to nothing, and Bi's in Bi₂Se₃ by over half."], "caution": "Some of these results are doubtful; see the notes after them.", "values": {"sites": {"Mg1": {"Vzz_1e21_V_per_m2": -0.06, "asymmetry": 0.0, "isotope": "25Mg", "quadrupole_coupling_size_MHz": 0.283, "highest_NQR_line_MHz": 0.085}, "Mg2": {"Vzz_1e21_V_per_m2": -0.37, "asymmetry": 0.0, "isotope": "25Mg", "quadrupole_coupling_size_MHz": 1.76, "highest_NQR_line_MHz": 0.527}, "Mg3": {"Vzz_1e21_V_per_m2": -0.19, "asymmetry": 0.2, "isotope": "25Mg", "quadrupole_coupling_size_MHz": 0.919, "highest_NQR_line_MHz": 0.274}, "In": {"Vzz_1e21_V_per_m2": -1.94, "asymmetry": 0.0, "Vzz_axis": "along c", "isotope": "115In", "quadrupole_coupling_size_MHz": 36.3, "highest_NQR_line_MHz": 6.05}, "Sn": {"Vzz_1e21_V_per_m2": 1.25, "asymmetry": 0.0}}}, "structure": {"cell": {"a": 4.458, "c": 8.926}, "sites": [["Mg", "1a", 0, 0, 0], ["Mg", "1b", 0, 0, 0.5], ["Mg", "4i", 0, 0.5, 0.2486], ["In", "1c", 0.5, 0.5, 0], ["Sn", "1d", 0.5, 0.5, 0.5]], "relaxed_in": "r²SCAN", "starting_structure": "a calculated one from the Alexandria database"}, "ground_state": {"method": "r²SCAN", "program": "dft", "energy_above_hull_meV_per_atom": 30, "magnetic_order": "none"}, "notes_on_the_results": {"notes": ["At In, a coarser mesh of k-points changes the gradient by 14%.", "By Löwdin's projections, In's p orbital along the axis of Vzz holds 1.24 electrons, and the two across it 1.20 each on average. These counts move charge from anions to cations, so they compare only between sites with like neighbours, and to about 0.03 electron. In our tests an imbalance of under 0.2 electron followed the gradient poorly.", "At Mg1, Mg2, Mg3 and Sn, a coarser mesh of k-points may change the gradient by up to a quarter, or by 0.04 × 10²¹ V/m² where it is small."]}, "run_times": {"this_property": ["r²SCAN single point with electric field gradients (8 atoms, 2,250 k-points): 12 s on 16 vCPUs (AMD EPYC).", "r²SCAN single point with electric field gradients (8 atoms, 980 k-points): 19 s on 4 vCPUs (AMD EPYC).", "r²SCAN single point (8 atoms, 486 k-points): 17 s on 4 vCPUs (AMD EPYC).", "Together these used 5.6 vCPU-minutes."]}}